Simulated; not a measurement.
{"material": "amorphous SiO₂/largely crystalline HfO₂ with an oxide layer of 75% Dy and 25% Cs", "family": "dipole layers between amorphous silica and largely crystalline hafnia", "design": {"dopant": "Dy", "codopant": "Cs", "share": 25}, "added_cations_1e14_per_cm2": {"Cs": 1.81, "Dy": 5.44}, "method": "Learned potentials made this structure. NEP89 quenched the two films, and PET-MAD relaxed them, and then, with every mass set to 25 u, melted the middle of the stack at 5000 K, held it at 3200 K for 4.5 ps, cooled it to 1400 K in 9 ps and then to 100 K, and relaxed it. r²SCAN in our DFT code at 500 eV (PAW, Γ point, dipole correction) then relaxed it for up to 12 steps, towards 0.12 eV/Å. Atoms tagged 0 stayed where the potentials put them, and those tagged 2 moved as one body. The undoped stacks' and crystalline oxides' values were calculated beforehand in our DFT code, with the same PAW files. A threshold shift is the vacuum step of a blank, which is the same stack with a layer of HfO₂, less this stack's. The learned potential is poor for open 4f shells, so it melted Y in place of Dy, and only the DFT relaxation tells the two apart. There Dy is trivalent, with its 4f electrons held in the core, so their levels are left out of the gap.", "check_against_measurements": "This method missed its check: for six elements, differences between mean shifts were 0.32 V off, where 0.25 was allowed and predicting no change gives 0.44. That supports a large change's direction, and not its size. The other quantities are unchecked. No measured shift was compared for Cs. Measured with Dy alone, in other stacks: about −0.25 V from a 1 nm cap, of which an unknown share reached the interface (Van Elshocht et al., Journal of Vacuum Science and Technology B 27, 209, 2009).", "limits": "There is no silicon channel, gate metal or fixed charge, and the layer was put at the interface by hand. The potentials have no explicit long-range electrostatics. PET-MAD's energies favour large dipoles more than r²SCAN's do, so it probably exaggerates differences between layers. The slab's free faces can set its gap. The melt's height is fixed by an assumed volume for each oxide, which the added thickness mostly repeats.", "note": "This is one small glass. Its step scatters from glass to glass by 0.6 to 1.2 V, depending on the layer, so only the mean of many is a prediction. A state's shares are as our DFT code divides it among the atoms, and another division would give other shares.", "caution": "Some of these results are doubtful; see the notes after them.", "zero_of_the_shifts": "The blank only adds HfO₂ to HfO₂, which should shift nothing, yet its vacuum step lies 0.26 ± 0.05 V from that of the stack with no layer, for an unknown cause. So the zero of these shifts is unsure by about that much, and those from the blank were mostly more negative than the measured ones.", "threshold_shift_of_all_cells_V": {"mean": -0.76, "standard_error": 0.079, "cells": 125, "mean_from_the_stack_with_no_layer": -0.489}, "r2SCAN": {"vacuum_step_hafnia_less_silica_eV": -0.666, "slab_gap_eV": 4.273, "highest_filled_state_shares": {"Si": 0.02, "O": 0.95, "Hf": 0.02, "Cs": 0.0, "Dy": 0.01}, "lowest_empty_state_shares": {"Si": 0.0, "O": 0.39, "Hf": 0.6, "Cs": 0.0, "Dy": 0.0}, "threshold_shift_V": -1.251, "largest_force_left_eV_per_angstrom": 0.473, "dopants": {"Cs": {"effective_coordination_number": 8.2, "oxygen_bond_angstrom": 3.237, "share_of_its_oxygens_on_Si": 0.7, "share_of_its_oxygens_on_Hf": 0.35}, "Dy": {"effective_coordination_number": 5.87, "oxygen_bond_angstrom": 2.286, "share_of_its_oxygens_on_Si": 0.47, "share_of_its_oxygens_on_Hf": 0.69}}, "Si_O_Si_bridges": 41, "oxygens_on_one_Si": 15, "O_O_bonds": 0}, "structure_from_the_learned_potentials": {"cell_angstrom": [10.5, 10.5, 29.0], "elements": "Si Si O O Si O Si O O O O O Si O O O Si O O O O Si O O Si O O O O O Si O O O O O O Si O O Si O O O Si O O O O O O Si O Si O O O Si O Si Si O Si Si Si Si Si O Si O Si O O O O Hf O Hf O O Hf O O Hf Hf Hf O Hf Hf O Hf O O O O O O O O Hf Hf O O O Hf Hf O Hf O O O O O Hf O O Hf Hf O O O Hf O O O O O Hf O O O Hf Hf O O O O Hf Hf Hf O O O O O O O Cs O O Dy Dy O O Dy Dy O O Dy O Dy Cs", "tags": "111011001010100101001111001110011000111011100111001000000111101000000110222122221111121121111222212122212212221121122211112111211122212211212121111111111111111111", "positions_angstrom": [[9.064, 6.777, 11.443], [0.269, 4.193, 11.63], [9.652, 7.383, 9.941], [8.092, 8.083, 7.568], [0.18, 2.764, 8.896], [7.518, 6.573, 11.094], [3.524, 4.917, 7.593], [3.116, 3.634, 6.649], [5.495, 1.86, 11.993], [4.098, 6.416, 5.101], [3.706, 6.301, 11.566], [0.769, 2.7, 5.672], [0.236, 1.553, 13.672], [2.774, 8.664, 6.071], [2.64, 6.227, 7.234], [5.65, 2.16, 9.539], [5.498, 5.743, 5.734], [0.363, 3.966, 9.987], [1.29, 6.825, 5.146], [4.812, 10.078, 5.665], [2.076, 9.87, 10.188], [4.044, 6.379, 9.988], [7.172, 9.614, 17.509], [4.656, 10.142, 10.549], [6.309, 0.128, 5.86], [5.06, 5.32, 7.24], [7.078, 9.157, 14.994], [3.562, 7.838, 9.471], [3.426, 5.006, 9.234], [6.863, 2.955, 7.303], [2.055, 2.389, 6.628], [7.978, 1.236, 9.021], [9.149, 10.208, 11.102], [10.346, 6.828, 7.487], [1.585, 2.335, 8.187], [8.13, 5.674, 8.581], [0.19, 2.774, 12.426], [6.475, 2.597, 10.933], [6.696, 10.016, 12.237], [6.619, 6.899, 5.677], [8.827, 1.076, 10.366], [10.302, 1.529, 9.842], [9.591, 9.39, 18.223], [3.594, 10.123, 8.1], [2.75, 7.057, 5.84], [6.685, 4.179, 10.604], [5.601, 6.321, 9.574], [9.452, 7.88, 12.527], [6.418, 1.572, 5.1], [9.166, 7.465, 5.246], [7.983, 2.11, 11.318], [3.431, 10.082, 6.494], [10.021, 4.987, 5.735], [7.791, 7.989, 5.96], [2.642, 0.963, 6.13], [6.151, 4.342, 5.126], [6.517, 0.387, 7.444], [2.532, 6.183, 12.72], [1.585, 5.011, 12.077], [3.504, 9.476, 9.603], [5.262, 0.13, 12.028], [9.66, 3.036, 7.655], [6.996, 5.612, 9.894], [9.029, 7.041, 8.407], [10.364, 6.546, 5.876], [6.956, 3.012, 5.67], [6.589, 1.735, 8.33], [8.534, 3.008, 5.273], [9.867, 3.431, 6.081], [9.565, 5.268, 11.84], [8.05, 8.832, 16.268], [7.341, 9.453, 5.407], [5.968, 7.431, 23.894], [8.36, 9.18, 21.886], [3.16, 0.43, 23.841], [3.186, 5.776, 16.093], [5.638, 2.181, 22.083], [9.777, 0.427, 22.372], [5.967, 0.431, 23.894], [3.11, 9.182, 21.884], [8.347, 5.814, 19.679], [4.62, 9.242, 18.312], [9.593, 0.455, 20.264], [2.942, 2.085, 19.785], [0.477, 0.315, 18.719], [7.111, 9.18, 23.471], [9.579, 5.364, 18.087], [8.327, 2.099, 19.687], [4.526, 7.431, 22.367], [9.579, 7.425, 20.144], [8.211, 9.193, 19.689], [4.922, 0.723, 16.298], [7.088, 0.38, 19.778], [5.638, 5.68, 22.082], [3.11, 2.182, 21.885], [0.718, 0.427, 23.897], [3.11, 5.684, 21.885], [7.058, 7.57, 19.711], [8.408, 3.932, 23.846], [3.014, 5.599, 19.809], [1.863, 5.678, 23.472], [5.967, 3.932, 23.896], [0.388, 9.179, 22.084], [1.768, 1.748, 17.989], [7.112, 5.68, 23.472], [1.863, 2.178, 23.472], [9.795, 2.19, 18.306], [7.112, 2.18, 23.472], [0.718, 3.929, 23.9], [3.158, 3.93, 23.84], [3.907, 7.417, 20.246], [1.418, 7.097, 15.947], [8.359, 2.182, 21.888], [1.06, 8.665, 14.728], [4.512, 7.31, 16.03], [3.159, 7.431, 23.843], [9.775, 7.428, 22.372], [4.526, 3.932, 22.368], [1.795, 4.217, 16.763], [9.152, 3.943, 20.248], [1.765, 3.766, 19.885], [0.558, 3.98, 18.289], [0.387, 5.679, 22.085], [4.123, 5.716, 18.129], [1.633, 9.061, 18.493], [6.761, 5.247, 18.53], [0.387, 2.179, 22.087], [5.293, 3.922, 18.161], [4.36, 3.93, 20.134], [6.818, 2.486, 18.347], [0.719, 7.428, 23.897], [1.864, 9.177, 23.471], [9.775, 3.928, 22.373], [1.433, 6.038, 18.806], [8.408, 7.431, 23.846], [8.409, 0.429, 23.844], [4.241, 2.145, 18.247], [3.182, 9.272, 19.731], [4.527, 0.432, 22.369], [5.633, 0.519, 18.215], [5.638, 9.181, 22.081], [4.366, 0.482, 20.183], [8.359, 5.683, 21.887], [4.487, 4.011, 16.282], [9.201, 1.406, 14.129], [0.519, 10.403, 13.178], [1.747, 7.638, 12.934], [8.261, 3.856, 15.532], [1.417, 1.999, 14.647], [8.034, 7.333, 16.873], [0.537, 9.126, 11.352], [5.839, 7.33, 17.877], [1.815, 0.433, 20.21], [9.612, 9.04, 15.558], [3.004, 2.155, 16.167], [8.444, 9.933, 13.383], [3.112, 5.641, 14.104], [4.226, 10.333, 13.195], [0.102, 7.432, 17.794], [2.429, 9.721, 15.426], [4.644, 9.44, 15.133], [2.855, 2.244, 11.041]]}, "structure_after_r2SCAN": {"cell_angstrom": [10.5, 10.5, 29.0], "elements": "Si Si O O Si O Si O O O O O Si O O O Si O O O O Si O O Si O O O O O Si O O O O O O Si O O Si O O O Si O O O O O O Si O Si O O O Si O Si Si O Si Si Si Si Si O Si O Si O O O O Hf O Hf O O Hf O O Hf Hf Hf O Hf Hf O Hf O O O O O O O O Hf Hf O O O Hf Hf O Hf O O O O O Hf O O Hf Hf O O O Hf O O O O O Hf O O O Hf Hf O O O O Hf Hf Hf O O O O O O O Cs O O Dy Dy O O Dy Dy O O Dy O Dy Cs", "tags": "111011001010100101001111001110011000111011100111001000000111101000000110222122221111121121111222212122212212221121122211112111211122212211212121111111111111111111", "positions_angstrom": [[9.031, 6.837, 11.412], [0.23, 4.282, 11.529], [9.64, 7.429, 9.916], [8.092, 8.083, 7.568], [0.182, 2.769, 8.884], [7.484, 6.645, 11.057], [3.524, 4.917, 7.593], [3.116, 3.634, 6.649], [5.514, 1.894, 11.974], [4.098, 6.416, 5.101], [3.734, 6.368, 11.49], [0.769, 2.7, 5.672], [0.198, 1.649, 13.517], [2.774, 8.664, 6.071], [2.64, 6.227, 7.234], [5.643, 2.197, 9.516], [5.498, 5.743, 5.734], [0.334, 4.02, 9.902], [1.29, 6.825, 5.146], [4.812, 10.078, 5.665], [2.122, 9.93, 10.203], [4.056, 6.423, 9.921], [6.649, 9.709, 17.54], [4.728, 10.152, 10.504], [6.309, 0.128, 5.86], [5.06, 5.32, 7.24], [7.15, 9.594, 15.12], [3.559, 7.873, 9.406], [3.436, 5.022, 9.225], [6.863, 2.955, 7.303], [2.055, 2.389, 6.628], [7.98, 1.253, 9.002], [9.054, 10.237, 11.071], [10.346, 6.828, 7.487], [1.585, 2.335, 8.187], [8.13, 5.674, 8.581], [0.121, 2.859, 12.294], [6.457, 2.655, 10.904], [6.627, 10.008, 12.372], [6.619, 6.899, 5.677], [8.811, 1.122, 10.355], [10.303, 1.537, 9.841], [9.068, 9.932, 17.604], [3.594, 10.123, 8.1], [2.75, 7.057, 5.84], [6.626, 4.245, 10.608], [5.608, 6.378, 9.497], [9.429, 7.935, 12.484], [6.418, 1.572, 5.1], [9.166, 7.465, 5.246], [7.977, 2.193, 11.27], [3.431, 10.082, 6.494], [10.021, 4.987, 5.735], [7.791, 7.989, 5.96], [2.642, 0.963, 6.13], [6.151, 4.342, 5.126], [6.517, 0.387, 7.444], [2.495, 6.294, 12.558], [1.538, 5.131, 11.916], [3.531, 9.502, 9.603], [5.245, 0.166, 12.008], [9.66, 3.036, 7.655], [6.978, 5.655, 9.872], [9.029, 7.041, 8.407], [10.364, 6.546, 5.876], [6.956, 3.012, 5.67], [6.589, 1.735, 8.33], [8.534, 3.008, 5.273], [9.867, 3.431, 6.081], [9.503, 5.315, 11.758], [8.027, 9.207, 16.43], [7.341, 9.453, 5.407], [5.665, 7.756, 23.557], [8.057, 9.505, 21.55], [2.857, 0.756, 23.504], [3.072, 6.037, 15.868], [5.336, 2.506, 21.746], [9.474, 0.752, 22.035], [5.664, 0.756, 23.557], [2.808, 9.507, 21.548], [8.114, 6.157, 19.281], [4.121, 9.618, 17.934], [9.308, 0.722, 19.889], [2.607, 2.397, 19.477], [0.155, 0.672, 18.32], [6.809, 9.505, 23.134], [9.34, 5.593, 17.695], [8.068, 2.419, 19.384], [4.223, 7.756, 22.03], [9.318, 7.826, 19.718], [7.857, 9.468, 19.417], [4.848, 1.096, 16.093], [6.798, 0.724, 19.579], [5.336, 6.005, 21.745], [2.807, 2.507, 21.548], [0.415, 0.753, 23.56], [2.807, 6.009, 21.548], [6.741, 7.847, 19.643], [8.105, 4.257, 23.509], [2.688, 5.882, 19.499], [1.561, 6.003, 23.135], [5.664, 4.257, 23.559], [0.086, 9.504, 21.747], [1.485, 2.042, 17.65], [6.81, 6.005, 23.135], [1.56, 2.504, 23.135], [9.509, 2.512, 17.967], [6.81, 2.505, 23.136], [0.415, 4.254, 23.563], [2.856, 4.256, 23.503], [3.613, 7.739, 19.861], [1.389, 7.266, 15.736], [8.057, 2.507, 21.551], [1.074, 8.837, 14.538], [4.443, 7.558, 15.819], [2.857, 7.756, 23.506], [9.473, 7.754, 22.035], [4.224, 4.257, 22.031], [1.694, 4.459, 16.476], [8.852, 4.278, 19.917], [1.451, 4.061, 19.553], [0.32, 4.265, 17.886], [0.085, 6.004, 21.748], [3.854, 5.982, 17.874], [1.16, 9.355, 18.206], [6.475, 5.595, 18.278], [0.084, 2.504, 21.75], [5.063, 4.224, 17.937], [4.049, 4.243, 19.854], [6.544, 2.779, 18.1], [0.417, 7.754, 23.56], [1.562, 9.502, 23.134], [9.473, 4.253, 22.036], [1.136, 6.311, 18.468], [8.106, 7.756, 23.51], [8.106, 0.754, 23.508], [3.955, 2.467, 18.004], [2.774, 9.577, 19.391], [4.224, 0.757, 22.032], [5.318, 0.823, 18.078], [5.335, 9.507, 21.744], [4.03, 0.76, 19.878], [8.057, 6.008, 21.55], [4.406, 4.26, 16.043], [9.196, 1.456, 14.04], [0.506, 10.517, 13.014], [1.725, 7.75, 12.731], [7.515, 3.569, 15.124], [1.411, 2.133, 14.41], [7.978, 7.69, 17.041], [0.48, 9.197, 11.23], [5.454, 7.681, 17.843], [1.473, 0.754, 19.853], [9.675, 9.009, 15.366], [2.916, 2.453, 15.93], [8.474, 9.939, 13.404], [3.074, 5.727, 13.918], [4.108, 10.458, 13.093], [-0.18, 7.689, 17.402], [2.388, 9.919, 15.298], [4.59, 9.713, 15.084], [2.833, 2.264, 11.12]]}, "notes_on_the_results": {"known_limit": "Where our DFT code holds a lanthanide's 4f shell in the core, it uses pslibrary's PAW files with an added f projector. That projector was set by agreement with VASP, so a repeat in VASP isn't wholly independent. "}, "run_times": ["melt and quench of 2 cells with the learned potential PET-MAD, 64 runs (162 atoms): 1,912 to 5,877 s each on 4 vCPUs (AMD EPYC, Intel Xeon).", "r²SCAN relaxation in our DFT code, 126 runs (162 atoms): 134 to 1,678 s each on 16 vCPUs (AMD EPYC, Intel Xeon).", "HSE06 single point in our DFT code, 4 runs (162 atoms): 499 to 772 s each on 16 vCPUs (AMD EPYC)."]}